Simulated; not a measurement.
{"formula": "Ca3Mg2Ni2As4", "space_group": "P-3m1", "property": "plasma frequency and Fermi velocity", "method": {"name": "r²SCAN", "program": "The DFT code and BoltzTraP2 26.3.1", "known_error": "In our tests on 28 metals, its plasma frequencies missed the measured ones by 13% in the median and were mostly too high, most of all in the magnets Fe and FeSn, at 1.7 and 2.6 times the measured."}, "notes": ["BoltzTraP2 interpolated the bands from 288 irreducible k-points. The sums over the Fermi surface are at 300 K, without spin–orbit coupling. The plasma frequency is Drude's, unscreened. All electrons are taken to have one mean free path λ, which isn't calculated. Correlations that make electrons heavier are left out.", "These are the figures of the magnetic order that is given, and can change much with that order."], "caution": "The crystal's structure or ground state is in some doubt; see the notes after the results.", "structure": {"cell": {"a": 4.139, "c": 15.462}, "sites": [["Ca", "1a", 0, 0, 0], ["Ca", "2c", 0, 0, 0.2628], ["Mg", "2d", "1/3", "2/3", 0.4389], ["Ni", "2d", "1/3", "2/3", 0.8684], ["As", "2d", "1/3", "2/3", 0.1316], ["As", "2d", "1/3", "2/3", 0.6184]], "relaxed_in": "r²SCAN", "starting_structure": "a calculated one from the Alexandria database"}, "values": {"plasma_frequency_eV": 2.94, "rms_fermi_velocity_1e5_m_per_s": 4.4, "resistivity_times_mean_free_path_1e-16_ohm_m2": 28.7, "lowest_plasma_frequency_eV": 0.23, "highest_plasma_frequency_eV": 3.6, "resistivity_times_mean_free_path_along_best_axis_1e-16_ohm_m2": 19.2, "resistivity_times_mean_free_path_along_worst_axis_1e-16_ohm_m2": null, "spin_polarisation_of_current_percent": -14}, "ground_state": {"method": "r²SCAN", "program": "dft", "energy_above_hull_meV_per_atom": 45, "magnetic_order": "ferromagnetic", "kind_of_order_is_decided_in_this_method": false}, "notes_on_the_results": {"notes": ["The plasma frequency is 3.60 eV in the ab plane and 0.23 along c, with a root mean square of 2.94.", "The resistivity times λ is 19.2 × 10⁻¹⁶ Ω m² in the ab plane and 2500 along c, with a harmonic mean of 28.7. A product of over 999 isn't given as a value, since it is only rough, and the k-mesh's noise can make it far too low.", "The mean plasma frequency is 1.93 eV for the majority spin and 2.22 eV for the minority spin, which add in squares. In these sums the two spins have 0.08 and 0.28 states per eV and atom, with root-mean-square velocities of 6.28 and 3.73 × 10⁵ m/s. With one relaxation time, the current's spin polarisation is 14%, in favour of the minority spin.", "The remaining notes are on the crystal's structure and ground state.", "The magnetic order is undecided, since the lowest states are too close to rank with confidence. DFT often gives a metal weak moments that the real one lacks, so this one's may not be real."]}, "run_times": {"this_property": ["r²SCAN single point with band energies, 5 runs (11 atoms, 576 k-points, spin-polarised): from 13 s (bands at 42 k-points) to 39 s (bands at 320 k-points) on 16 vCPUs (AMD EPYC), summing to 2.5 min.", "BoltzTraP2, band interpolation and Boltzmann transport, 3 runs (11 atoms): from 5 s (9 bands, 122 irreducible k-points) to 6 s (9 bands, 288 irreducible k-points) on 4 vCPUs (AMD EPYC), summing to 17 s.", "Together these used 41 vCPU-minutes."]}}